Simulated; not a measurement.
{"formula": "Sc5ZrNi4", "space_group": "P4/mmm", "property": "magnetic moments under pressure", "method": {"name": "r²SCAN, from cells of slightly less and more volume with the shape and atoms relaxed, at 0 K", "program": "dft", "known_error": "In our tests of r²SCAN on three strongly magnetic metals, the net moment's fall with pressure was within 12% of the measured one in two of them, but three times too small in YFe₂, and in 29 crystals whose d ln m/d ln V was 1 or more, another meta-GGA found no magnetic order in half, and typically differed by a factor of two in the rest."}, "caution": "The crystal's structure or ground state is in some doubt; see the notes after the results.", "structure": {"cell": {"a": 3.158, "c": 17.252}, "sites": [["Sc", "1a", 0, 0, 0], ["Sc", "2g", 0, 0, 0.1826], ["Sc", "2g", 0, 0, 0.3634], ["Zr", "1d", 0.5, 0.5, 0.5], ["Ni", "2h", 0.5, 0.5, 0.0914], ["Ni", "2h", 0.5, 0.5, 0.2727]], "relaxed_in": "r²SCAN", "starting_structure": "a calculated one from the Alexandria database"}, "values": {"log_moment_slope_with_log_volume": 18.7, "hydrostatic_bulk_modulus_GPa": 99.9}, "ground_state": {"method": "r²SCAN", "program": "dft", "energy_above_hull_meV_per_atom": 38, "magnetic_order": "antiferromagnetic", "kind_of_order_is_decided_in_this_method": false}, "notes_on_the_results": {"notes": ["With 2% less and more volume (steps of 0.02 in ln V), and the shape and atoms relaxed, in the same magnetic order, the pressure changes by +2.07 and −1.93 GPa, which is a bulk modulus of 99.9 GPa. Each 1% of volume changes a by 0.30% and c by 0.39%.", "The integral of the spin density's size, which is 0.07 μB per atom, changes by −44.58% when squeezed and by +30.40% when stretched, so d ln m/d ln V is 18.74.", "The remaining notes are on the crystal's structure and ground state.", "The magnetic order is undecided, since the lowest states are too close to rank with confidence. Only some starts reach its moments, and DFT often gives such a metal moments that the real one lacks, so this one's may not be real."]}, "run_times": {"this_property": ["r²SCAN relaxation in a fixed cell, 7 runs (20 atoms, 256 k-points, spin-polarised): from 81 s to 2.2 min (both of those: 1 step) on 16 vCPUs (Intel Xeon), summing to 11 min."]}}